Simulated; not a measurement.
{"formula": "SrScRuO6", "space_group": "P312", "property": "Bader charges", "method": {"name": "r²SCAN, with Bader's analysis of the density", "program": "our DFT code", "known_error": "In our tests on over 100 crystals, our DFT code's and VASP's mean charges of an element differed by 0.01 e in the median, and by about 0.3 e at most, in perchlorates, where our DFT code's match a calculation with all the electrons."}, "notes": ["A Bader charge is not an oxidation state: in a salt it's usually smaller, and in an alloy it also counts how the atoms share the space.", "Our own script averages the atoms' charges, and gives any maximum of the density on a bond between two like atoms of a non-metal or metalloid to those atoms.", "Electrons between the atoms, as in an electride, count as an atom's unless the density has a maximum there.", "The remaining notes are on the crystal's structure and ground state.", "Without a U, r²SCAN can turn an insulating oxide or halide with moments into a metal.", "r²SCAN can give a metal moments that are too large, or that the real one lacks, and can choose the wrong order."], "caution": "The crystal's structure or ground state is in some doubt; see the notes after the results.", "values": {"mean_charges_e": {"Sr": 1.7, "Sc": 2.09, "Ru": 2.4, "O": -1.03}, "mean_basin_volumes_Å3": {"Sr": 17.7, "Sc": 8.3, "Ru": 8.9, "O": 15.4}}, "structure": {"cell": {"a": 5.277, "c": 5.287}, "sites": [["Sr", "1a", 0, 0, 0], ["Sc", "1d", "1/3", "2/3", 0.5], ["Ru", "1f", "2/3", "1/3", 0.5], ["O", "6l", 0.3872, 0.0284, 0.7025]], "relaxed_in": "r²SCAN", "starting_structure": "a calculated one from the Alexandria database"}, "ground_state": {"method": "r²SCAN", "program": "our DFT code", "energy_above_hull_meV_per_atom": 155, "magnetic_order": "ferromagnetic", "kind_of_order_is_decided_in_this_method": false}, "notes_on_the_results": {"notes": ["The remaining notes are on the crystal's structure and ground state.", "The magnetic order is undecided, since the lowest states are too close to rank with confidence.", "The Ru ions lie on a symmetry axis and, by a rough count from the net moment, may have their d level partly filled. Uniform strains that split it led to no clearly lower state, but no run started from a Jahn–Teller distortion that alternates from ion to ion. So r²SCAN could have missed a gap that needs such a distortion, or an order of the orbitals or charges.", "The ground state leaves out spin–orbit coupling, which is strong on Ru, and can change or remove the moments, and with them the order and any gap."]}, "run_times": {"this_property": ["Our DFT code, r²SCAN single point with Bader charges (9 atoms, 1,536 k-points, spin-polarised): 52 s on 16 vCPUs (Intel Xeon)."]}}